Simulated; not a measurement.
{"formula": "Nb4GeC2P", "space_group": "P-6m2", "property": "relaxed structure and formation energy", "method": {"name": "r²SCAN", "program": "dft", "known_error": "On alloys and other crystals with few anions or none in our tests, it missed measured formation enthalpies by 0.05 eV per atom and volumes by 1.5% on average. Its competing phases and elements may have used any of our builds. Put on one zero, their energies agreed within 0.13 meV per atom in nine of ten, but about one magnetic run in fifty ended in another state."}, "notes": ["A learned potential took the relaxation's first steps, and DFT finished it. No distortion of lower symmetry was looked for, except any that an order of spins or orbitals brings, so the crystal may be unstable against one.", "The hull is built from a list of measured and predicted phases of these elements, in the same method. Most of those were relaxed by a learned potential and then loosely by DFT, which in a few left the potential's cell as it was.", "In our tests the cohesive energies of 22 transition metals missed by 0.4 eV per atom on average, and a compound carries its elements' errors in proportion.", "The states at the Fermi level are averaged over about 0.1 eV.", "A label such as Nb1 counts that element's sites, in the structure's order.", "Our list of phases has no other structure of this formula, so none was compared."], "values": {"formation_energy_eV_per_atom": -0.746, "energy_above_hull_meV_per_atom": 6, "cohesive_energy_eV_per_atom": 6.77, "band_gap_eV": 0.0, "states_at_fermi_level_per_eV_per_atom": 0.35, "unenhanced_sommerfeld_coefficient_mJ_per_K2_per_mol_of_atoms": 0.83, "density_g_per_cm3": 7.4, "volume_Å3_per_atom": 14.01, "magnetic_order": "none", "dimensions_of_bonding": 3, "is_polar": false, "nearest_neighbours_Å": {"Nb–C": 2.21, "Nb–P": 2.57, "Nb–Ge": 2.71}, "neighbours": {"Nb1": "3 C at 2.24 Å, 3 P at 2.57 Å and 10 Nb (3 at 2.99, 6 at 3.29 and 1 at 3.46 Å) [NbC₃P₃ octahedron, angles 80 to 95°]", "Nb2": "3 C at 2.21 Å, 3 Ge at 2.71 Å and 9 Nb (3 at 2.99 and 6 at 3.29 Å)", "Ge": "6 Nb at 2.71 Å [trigonal prism]", "C": "6 Nb (3 at 2.21 and 3 at 2.24 Å)", "P": "6 Nb at 2.57 Å"}, "shortest_distances_of_other_pairs_Å": {"Ge–Ge": 3.29}, "lowest_mixture_of_other_formulas": [{"formula": "Nb2GeC", "space_group": "P6_3/mmc", "share_of_atoms": 0.438, "formation_energy_eV_per_atom": -0.597, "structure_is_from": "the Materials Project"}, {"formula": "Nb3CP2", "space_group": "P6_3/mmc", "share_of_atoms": 0.375, "formation_energy_eV_per_atom": -0.986, "structure_is_from": "our own calculations"}, {"formula": "Nb6C5", "space_group": "C2/m", "share_of_atoms": 0.172, "formation_energy_eV_per_atom": -0.699, "structure_is_from": "the Materials Project"}, {"formula": "Ge", "share_of_atoms": 0.016}], "energy_above_that_mixture_meV_per_atom": 6}, "structure": {"cell": {"a": 3.292, "c": 11.939}, "sites": [["Nb", "2g", 0, 0, 0.3553], ["Nb", "2h", "1/3", "2/3", 0.1619], ["Ge", "1a", 0, 0, 0], ["C", "2i", "2/3", "1/3", 0.2558], ["P", "1d", "1/3", "2/3", 0.5]], "relaxed_in": "r²SCAN", "before_relaxation": {"source": "a calculated one from the Open Quantum Materials Database", "space_group": "P-6m2", "cell": {"a": 3.289, "c": 12.12}, "sites": [["Nb", "2g", 0, 0, 0.3562], ["Nb", "2h", "1/3", "2/3", 0.1637], ["Ge", "1a", 0, 0, 0], ["C", "2i", "2/3", "1/3", 0.2569], ["P", "1d", "1/3", "2/3", 0.5]]}}, "notes_on_the_results": {"notes": ["Through its 3 C and 3 P, Nb1 shares a face with 1 Nb, edges with 9 Nb, and corners with 9 Nb (Nb–C/P–Nb 137 to 179°). Through its 3 C, Nb2 shares edges with 3 Nb, and corners with 9 Nb (Nb–C–Nb 96 to 179°). That count leaves out Ge.", "The formation energy is relative to bcc Nb, diamond Ge, graphite and black P (measured enthalpies usually start from red P or else from white P, which lies higher).", "No lower state came from starting with parallel spins."]}, "run_times": {"relaxation_and_ground_state": ["The learned potential PET-MAD, first guess at the structure, which DFT may not use (8 atoms): 11 s on 4 vCPUs (AMD EPYC).", "r²SCAN single point, 5 runs (8 atoms): from 6 s (363 k-points, light settings) to 14 s (1,125 k-points) on 4 vCPUs (AMD EPYC), summing to 47 s.", "r²SCAN relaxation (8 atoms, 484 k-points, 5 steps): 18 s on 4 vCPUs (AMD EPYC).", "r²SCAN single point with band energies (8 atoms, 576 k-points, bands at 184 k-points): 18 s on 4 vCPUs (AMD EPYC).", "Together these used 6.3 vCPU-minutes."]}}